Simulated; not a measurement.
{"formula": "MgSnP2O7", "space_group": "P-1", "property": "Mössbauer parameters", "of": {"nucleus": "119Sn"}, "method": {"name": "r²SCAN", "program": "dft", "known_error": "In our tests its isomer shifts missed 27 measured ones by 0.12 mm/s on average, and its splittings were typically a quarter off, and too large for tin(II)."}, "notes": ["The parameters are for atoms at rest. Velocities are for the γ ray of 23.87 keV. The splitting has the sign of eQVzz, for the excited level's tabulated quadrupole moment Q of −132 mb (Stone, IAEA, INDC(NDS)-0833, 2021).", "The isomer shift is against CaSnO₃ or SnO₂, from the density at the nucleus by a straight line that is fitted to the measured shifts of 27 sites. How well it ranks similar crystals hasn't been tested.", "Spin–orbit coupling is left out, which can move the gradients at and beside Sn. In our tests it moved some heavy elements' by next to nothing, and Bi's in Bi₂Se₃ by over half.", "Where the asymmetry is near 1, the signs and Vzz's axis say little.", "The remaining notes are on the crystal's structure and ground state.", "The gap in r²SCAN is typically 20 to 30% too narrow, by our tests."], "caution": "The crystal's structure or ground state is in some doubt; see the notes after the results.", "values": {"sites": {"Sn": {"isomer_shift_mm_per_s": 3.76, "quadrupole_splitting_mm_per_s": 2.02, "Vzz_1e21_V_per_m2": -21.9, "asymmetry": 0.85, "Vzz_axis": "at 28° to its shortest bond (to O)"}}}, "structure": {"cell": {"a": 6.599, "b": 6.617, "c": 6.854, "alpha": 83.24, "beta": 87.95, "gamma": 65.54}, "sites": [["Mg", "2i", 0.1779, 0.3839, 0.1766], ["Sn", "2i", 0.3912, 0.7449, 0.3476], ["P", "2i", 0.1637, 0.1747, 0.635], ["P", "2i", 0.2616, 0.7558, 0.8855], ["O", "2i", 0.0621, 0.6371, 0.3425], ["O", "2i", 0.1221, 0.6182, 0.9149], ["O", "2i", 0.136, 0.9456, 0.7075], ["O", "2i", 0.2354, 0.1528, 0.4208], ["O", "2i", 0.2574, 0.8765, 0.0618], ["O", "2i", 0.3373, 0.1798, 0.7713], ["O", "2i", 0.5011, 0.3748, 0.1825]], "relaxed_in": "r²SCAN", "starting_structure": "a calculated one from the Alexandria database"}, "ground_state": {"method": "r²SCAN", "program": "dft", "energy_above_hull_meV_per_atom": 53, "magnetic_order": "none"}, "notes_on_the_results": {"notes": ["By Löwdin's projections, Sn's valence shell holds 1.78 s and 1.24 p electrons, of which the p orbital along the axis of Vzz holds 0.53 electrons, and the two across it 0.35 each on average. These counts move charge from anions to cations, so they compare only between sites with like neighbours, and to about 0.03 electron. In our tests an imbalance of under 0.2 electron followed the gradient poorly. In a few test crystals an s electron was worth about +3.6 mm/s of shift, and a p electron −0.4.", "The remaining notes are on the crystal's structure and ground state.", "Another structure of this formula, one from the Materials Project in space group P2_1/c, lies 17 meV per atom below the crystal."]}, "run_times": {"this_property": ["r²SCAN single point with electric field gradients (22 atoms, 180 k-points): 20 s on 16 vCPUs (Intel Xeon).", "r²SCAN single point (22 atoms, 180 k-points): 28 s on 16 vCPUs (Intel Xeon).", "Together these used 13 vCPU-minutes."]}}